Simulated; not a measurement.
{"material": "amorphous Si₆₄C₂₉N₇ at 2.428 g/cm³", "family": "covalent amorphous films", "design": {"base": "Si", "second": "N", "second_percent": 7, "third": "C", "third_percent": 29, "fourth": null, "fourth_percent": 0, "packing": 96}, "nominal_atomic_percent": {"C": 29.0, "N": 7.0, "Si": 64.0}, "method": "One cell of this glass, which learned potentials quenched from the melt and DFT then relaxed. One cell's values scatter about the glass's. Springs hindered gas molecules from forming while it was hot, and where there is Si they also hinder any O from bonding to C or H. The density is an input. So fast a quench leaves far more dangling bonds than a real film has, and the composition may really crystallise or unmix. VASP then calculated the cells in r²SCAN+rVV10 at one k-point, without spin. A cell counts as relaxed if no force is over 0.15 eV/Å. A learned potential proposes how the ions follow a strain or a field, and directions in which it slides are pinned. That can leave one cell's modulus a fifth too high. The moduli are Voigt's averages, an upper bound. Neighbours are counted within 0.4 Å of the sum of their covalent radii but not across four-membered rings, and their means are over the atoms other than hydrogen. The mean bond length averages each kind of bond's median, and leaves out bonds to hydrogen. The formation energy is from the elements' crystals and molecules, whose runs had their own cutoff and k-meshes, with no correction. The electrons' responses are plain r²SCAN's. The spectrum is of independent electrons on a finer mesh, with the empty bands raised by HSE06's shift. The index is at 633 nm, from ε∞ in a finite field, with that spectrum's dispersion. A defect's absorption can pull a cell's index below √ε∞.", "check_against_measurements": {"summary": "Against measurements on deposited films, at their measured densities, this method's mean error, and its root-mean-square error in a change, were: Young's modulus 15% high and 31% (9 cases, and 4 with no value); index 31% high and 76% (10 cases, and 7 with no value); dielectric constant κ 4% low and 23% (13 cases, and 1 with no value). Over amorphous materials of all sorts, they were 1% high and 2% for 50 bond lengths, and 1% high and 13% for 53 coordination numbers. The index did no better than predicting no change. No formation energy or thermal conductivity was compared.", "properties": {"Young's modulus": {"bar": "missed, with an error in a change of 31%, against a bar of 22% and 143% for predicting no change", "least_change_taken_as_resolved": "37%"}, "dielectric constant κ": {"bar": "missed, with an error in a change of 23%, against a bar of 15% and 40% for predicting no change", "least_change_taken_as_resolved": "27%"}, "mean bond length": {"bar": "missed, with an error in a change of 2.7% among films, against a bar of 2% and 22% for predicting no change", "least_change_taken_as_resolved": "4%"}, "mean coordination number": {"bar": "missed, with an error in a change of 13% (15% among films), against a bar of 10% and 69% for predicting no change", "least_change_taken_as_resolved": "17%"}}, "failed": {"refractive index": "an error in a change of 76%, against a bar of 3.5% and 18% for predicting no change"}}, "atoms_in_the_cell": {"C": 29, "N": 6, "Si": 63}, "density_g_per_cm3": 2.428, "youngs_modulus_gpa": 156.281, "mean_coordination": 3.816, "mean_bond_length_angstrom": 2.055, "formation_energy_ev_per_atom": 0.177, "pressure_gpa": -5.389, "bulk_modulus_gpa": 80.147, "shear_modulus_gpa": 66.502, "failures": [], "structure_from_the_learned_potential": {"cubic_cell_side_angstrom": 11.462, "positions_angstrom": {"C": [[2.786, 8.094, 9.678], [4.321, 2.723, 10.539], [1.673, 9.557, 2.877], [0.065, 9.028, 8.204], [3.884, 6.999, 2.739], [6.233, 8.309, 0.892], [6.042, 11.442, 0.941], [3.705, 6.713, 6.116], [0.403, 0.681, 6.858], [8.823, 4.391, 0.735], [8.62, 1.428, 2.22], [10.763, 11.283, 4.007], [9.49, 11.281, 8.339], [4.104, 1.548, 2.988], [4.294, 5.893, 0.084], [5.12, 10.136, 10.004], [6.576, 4.619, 9.956], [2.777, 4.513, 4.245], [4.523, 9.532, 7.202], [2.986, 4.913, 8.847], [6.176, 2.959, 0.978], [4.306, 9.742, 4.164], [2.467, 11.041, 8.646], [1.183, 10.419, 11.374], [1.394, 7.356, 0.822], [5.625, 0.316, 5.4], [7.971, 4.424, 3.825], [1.549, 9.309, 5.887], [3.613, 9.528, 1.036]], "N": [[8.961, 9.984, 5.83], [1.142, 6.72, 7.544], [7.533, 10.446, 3.511], [2.281, 0.354, 4.771], [6.419, 5.71, 2.163], [8.781, 7.153, 2.089]], "Si": [[7.293, 0.078, 2.182], [8.233, 4.249, 10.399], [4.072, 3.243, 8.756], [1.145, 10.426, 7.423], [5.311, 9.835, 0.336], [10.699, 4.507, 0.795], [5.168, 6.554, 7.42], [8.965, 4.644, 5.45], [2.287, 8.777, 11.362], [8.522, 8.625, 6.858], [2.823, 6.183, 1.356], [5.337, 6.841, 1.452], [7.8, 3.295, 7.09], [5.527, 2.627, 2.722], [1.974, 4.457, 2.674], [8.01, 2.71, 0.955], [9.174, 2.603, 8.995], [1.807, 3.859, 5.634], [3.471, 8.843, 2.776], [9.107, 9.791, 10.976], [10.624, 1.054, 5.466], [8.86, 0.103, 6.589], [2.576, 2.315, 11.075], [11.209, 4.571, 3.048], [7.957, 8.302, 1.02], [10.973, 10.249, 0.765], [3.974, 5.891, 4.37], [0.345, 7.968, 6.617], [9.783, 9.446, 8.691], [1.719, 4.397, 10.129], [1.942, 1.477, 6.096], [3.348, 1.121, 7.834], [3.752, 9.607, 8.935], [2.401, 5.612, 7.138], [3.894, 6.473, 9.693], [8.397, 0.36, 9.773], [9.881, 7.838, 3.332], [6.124, 10.054, 4.653], [0.489, 6.23, 11.016], [0.404, 2.559, 1.764], [6.169, 8.594, 6.731], [6.149, 11.425, 9.301], [7.736, 2.451, 3.663], [9.742, 6.973, 5.591], [5.129, 11.332, 7.127], [4.005, 0.251, 4.276], [2.676, 1.57, 1.85], [6.068, 4.42, 8.194], [2.241, 10.758, 1.448], [8.127, 5.49, 2.176], [0.376, 8.437, 2.082], [10.454, 0.666, 2.3], [3.454, 8.812, 5.813], [10.947, 3.441, 5.073], [5.707, 1.457, 11.299], [11.005, 1.009, 8.532], [5.306, 4.2, 11.25], [1.048, 7.626, 9.031], [1.433, 0.296, 10.052], [1.162, 10.477, 4.387], [7.147, 1.414, 5.698], [9.229, 10.041, 4.12], [6.041, 4.789, 3.618]]}}, "structure_relaxed_by_dft": {"cubic_cell_side_angstrom": 11.462, "positions_angstrom": {"C": [[2.782, 8.103, 9.659], [4.505, 2.583, 10.431], [1.655, 9.574, 2.872], [0.022, 9.046, 8.237], [3.925, 7.05, 2.79], [6.251, 8.324, 0.893], [6.037, 11.422, 0.952], [3.66, 6.726, 6.125], [0.416, 0.694, 6.875], [8.781, 4.282, 0.628], [8.591, 1.374, 2.224], [10.749, 11.278, 4.034], [9.46, 11.402, 8.445], [4.069, 1.575, 3.06], [3.88, 5.54, 11.339], [5.175, 10.116, 9.982], [6.549, 4.642, 9.92], [2.757, 4.566, 4.241], [4.5, 9.496, 7.184], [3.028, 4.882, 8.764], [6.141, 2.988, 1.075], [4.274, 9.737, 4.184], [2.488, 11.053, 8.656], [1.169, 10.446, 11.376], [1.41, 7.365, 0.841], [5.645, 0.277, 5.384], [7.995, 4.364, 3.758], [1.501, 9.303, 5.899], [3.607, 9.533, 1.028]], "N": [[8.97, 10.01, 5.899], [1.09, 6.718, 7.551], [7.535, 10.369, 3.517], [2.261, 0.32, 4.781], [6.425, 5.714, 2.183], [8.792, 7.095, 2.053]], "Si": [[7.287, 0.024, 2.21], [8.245, 4.38, 10.288], [4.14, 3.197, 8.652], [1.132, 10.43, 7.443], [5.298, 9.839, 0.333], [10.67, 4.356, 0.703], [5.158, 6.565, 7.375], [8.975, 4.667, 5.383], [2.273, 8.789, 11.349], [8.488, 8.661, 6.928], [2.881, 6.238, 1.379], [5.503, 7.064, 1.854], [7.795, 3.362, 6.978], [5.509, 2.646, 2.827], [1.909, 4.631, 2.721], [7.975, 2.526, 0.812], [9.184, 2.764, 8.825], [1.781, 3.834, 5.618], [3.438, 8.891, 2.782], [8.998, 9.933, 11.017], [10.618, 1.063, 5.491], [8.857, 0.148, 6.654], [2.728, 2.273, 11.073], [11.143, 4.459, 2.973], [8.011, 8.25, 0.945], [10.943, 10.244, 0.766], [4.006, 5.893, 4.428], [0.289, 7.979, 6.628], [9.744, 9.544, 8.754], [2.315, 4.626, 10.51], [1.953, 1.469, 6.077], [3.369, 1.101, 7.798], [3.753, 9.606, 8.918], [2.33, 5.579, 7.129], [3.899, 6.47, 9.575], [8.324, 0.715, 9.86], [9.874, 7.827, 3.314], [6.112, 10.002, 4.652], [0.542, 6.176, 11.047], [0.373, 2.48, 1.744], [6.165, 8.571, 6.687], [6.279, 11.203, 9.133], [7.74, 2.394, 3.643], [9.697, 7.0, 5.585], [5.128, 11.287, 7.093], [3.978, 0.239, 4.288], [2.685, 1.575, 1.866], [6.069, 4.435, 8.108], [2.236, 10.778, 1.443], [8.152, 5.398, 2.118], [0.373, 8.435, 2.077], [10.435, 0.637, 2.303], [3.401, 8.798, 5.814], [10.939, 3.428, 5.071], [5.73, 1.507, 0.012], [11.007, 1.085, 8.54], [5.309, 4.148, 11.237], [1.027, 7.619, 9.041], [1.452, 0.342, 10.059], [1.126, 10.471, 4.395], [7.167, 1.402, 5.684], [9.229, 10.016, 4.179], [6.05, 4.773, 3.659]]}}, "run_times": ["melt and quenches on learned NEPs in LAMMPS, and an anneal on PET-MAD-S 1.6, 6 runs (98 to 102 atoms): 3,094 to 6,412 s each on 4 vCPUs (AMD EPYC, Intel Xeon).", "r²SCAN+rVV10 relaxation in VASP, 6 runs (98 to 102 atoms): 546 to 1,542 s each on 16 vCPUs (AMD EPYC, Intel Xeon).", "r²SCAN response to a field in VASP, 3 runs (98 to 102 atoms): 1,518 to 3,405 s each on 16 vCPUs (AMD EPYC).", "r²SCAN+rVV10 force constants in VASP, 3 runs (98 to 102 atoms): 389 to 747 s each on 16 vCPUs (Intel Xeon).", "r²SCAN+rVV10 elastic constants in VASP, 6 runs (98 to 102 atoms): 754 to 1,450 s each on 16 vCPUs (AMD EPYC, Intel Xeon).", "HSE06 levels in VASP, 4 runs (98 to 102 atoms): 106 to 171 s each on 16 vCPUs (AMD EPYC).", "r²SCAN optical spectrum in VASP, 4 runs (98 to 102 atoms): 412 to 1,102 s each on 16 vCPUs (AMD EPYC).", "r²SCAN response to a field in VASP, with no result: 82 s on 16 vCPUs (AMD EPYC)."]}